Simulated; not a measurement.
{"formula": "Rb2Ag2US4", "space_group": "C2/m", "property": "band gap", "method": {"name": "HSE06, without phonons or spin–orbit coupling", "program": "dft", "known_error": "We have no test on such magnets, and in our tests on four magnetic dioxides of actinides HSE06 missed the measured gap by 0.3 eV on average."}, "notes": ["The least direct gap is taken within one spin.", "HSE06 with spin–orbit coupling isn't set up here for magnets.", "Spin–orbit coupling, which is left out, splits a partly filled f shell, and may change this gap markedly.", "Coordinates of k are in the reciprocal axes of the conventional cell.", "The remaining notes are on the crystal's structure and ground state.", "A partly filled 5f shell has several states in r²SCAN, and a calculation can end in one that is up to 0.1 eV per atom above the lowest, with another gap and another ranking of the magnetic orders.", "The ground state's moments on uranium are the spins alone, without the orbital moments that spin–orbit coupling brings. The real moments on uranium, and their order, may be quite different, or they may vanish.", "r²SCAN puts the filled 5f levels of uranium too high and the empty ones too low, so the real gap may be much wider than r²SCAN's.", "The ground state's two gaps alone don't show whether spin–orbit coupling has inverted the bands.", "r²SCAN+rVV10 can choose the wrong magnetic order, or give one to a crystal that really has none."], "caution": "The crystal's structure or ground state is in some doubt; see the notes after the results.", "structure": {"cell": {"a": 14.958, "b": 4.129, "c": 7.816, "beta": 109.95}, "sites": [["Rb", "4i", 0.1348, 0, 0.5668], ["Ag", "4i", 0.3194, 0, 0.0191], ["U", "2a", 0, 0, 0], ["S", "4i", 0.1906, 0, 0.1868], ["S", "4i", 0.4893, 0, 0.23]], "relaxed_in": "r²SCAN+rVV10", "starting_structure": "a calculated one from the Alexandria database"}, "values": {"band_gap_eV": 2.29, "gap_type": "indirect, but nearly direct", "valence_top_at": "Γ", "conduction_bottom_at": "zone-boundary point k = (0.5, 0.5, 0)", "least_direct_gap_eV": 2.31, "least_direct_gap_at": "Γ", "band_gap_with_spin_orbit_eV": null}, "ground_state": {"method": "r²SCAN+rVV10", "program": "dft", "energy_above_hull_meV_per_atom": 0, "band_gap_eV": 0.63, "band_gap_with_spin_orbit_eV": 0.4, "magnetic_order": "ferromagnetic", "kind_of_order_is_decided_in_this_method": false}, "notes_on_the_results": {"notes": ["Both edges belong to the majority spin.", "The remaining notes are on the crystal's structure and ground state.", "The magnetic order is undecided, since the states that were compared may fill their orbitals differently."]}, "run_times": {"this_property": ["HSE06 single point with band energies, with its SCF unconverged, 2 runs (9 atoms, 36 k-points, bands at 4 k-points, spin-polarised): 64 to 77 s each on 16 vCPUs (Intel Xeon).", "PBEsol+U single point, 2 runs (9 atoms, 12 k-points, spin-polarised): 10 s to 2.0 min each on 4 vCPUs (Intel Xeon).", "PBEsol+U search for the lowest filling of the orbitals (9 atoms, 12 k-points, spin-polarised, light settings): 3.0 min on 4 vCPUs (Intel Xeon).", "HSE06 single point with band energies (9 atoms, 36 k-points, bands at 4 k-points, spin-polarised): 17 min on 16 vCPUs (Intel Xeon).", "Together these used 5.5 vCPU-hours."]}}